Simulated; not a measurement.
{"formula": "Ac4Ir2S", "space_group": "R-3m", "property": "Bader charges", "method": {"name": "r²SCAN+rVV10, with Bader's analysis of the density", "program": "our DFT code", "known_error": "In our tests on over 100 crystals, our DFT code's and VASP's mean charges of an element differed by 0.01 e in the median, and by about 0.3 e at most, in perchlorates, where our DFT code's match a calculation with all the electrons."}, "notes": ["Sites are numbered by element in the order of the structure's list, and are given only where an element's atoms differ by 0.05 e or more.", "A Bader charge is not an oxidation state: in a salt it's usually smaller, and in an alloy it also counts how the atoms share the space.", "Our own script averages the atoms' charges, and gives any maximum of the density on a bond between two like atoms of a non-metal or metalloid to those atoms.", "Electrons between the atoms, as in an electride, count as an atom's unless the density has a maximum there.", "The values leave out spin–orbit coupling."], "caution": "The crystal's structure or ground state is in some doubt; see the notes after the results.", "values": {"mean_charges_e": {"Ac": 1.42, "Ir": -2.1, "S": -1.47}, "charges_of_unlike_sites_e": {"Ac1": 1.09, "Ac2": 1.75}, "mean_basin_volumes_Å3": {"Ac": 31.6, "Ir": 34.7, "S": 32.3}}, "structure": {"cell": {"a": 4.328, "c": 42.174}, "sites": [["Ac", "6c", 0, 0, 0.1235], ["Ac", "6c", 0, 0, 0.2867], ["Ir", "6c", 0, 0, 0.421], ["S", "3a", 0, 0, 0]], "relaxed_in": "r²SCAN+rVV10", "starting_structure": "a calculated one from the Alexandria database"}, "ground_state": {"method": "r²SCAN+rVV10", "program": "our DFT code", "energy_above_hull_meV_per_atom": 0, "magnetic_order": "none"}, "notes_on_the_results": {"notes": ["The remaining notes are on the crystal's structure and ground state.", "The ground state's bands, in r²SCAN+rVV10, touch or overlap only slightly, and that functional can close a real gap."]}, "run_times": {"this_property": ["Our DFT code, r²SCAN+rVV10 single point with Bader charges (7 atoms, 432 k-points): 40 s on 4 vCPUs (Intel Xeon)."]}}